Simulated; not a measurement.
{"subject": "Diffusion of one Ti adatom at an A step (with a square microfacet) of Zn(0001)", "series": ["Adatoms at an A step (with a square microfacet) of Zn(0001), in which the adatom changes", "Ti adatoms at an A step (with a square microfacet) of metals' close-packed faces, in which the substrate's metal changes"], "substrate": "The cell has Zn₁₀₈ and one adatom, in 7.78 × 18.63 Å at 90°, and is 25.7 Å high. It was cut from the hcp crystal (a = 2.594 Å in r²SCAN+rVV10, and r²SCAN+rVV10's c/a of 1.881), with close-packed rows along x, and its lowest 54 atoms are held. The slab is the vicinal (1 0 -1 8) face, whose straight steps have no kinks and lie only four or five rows apart. The clean slab was relaxed in each semilocal method, also from one random shake, which found nothing lower by over 0.02 eV. No other reconstruction was tried, whatever the real face does.", "method": {"r²SCAN+rVV10": "Plane-wave PAW in the DFT code, with a cutoff of 450 eV (the middle of a smooth one), 4 × 2 k-points shifted off Γ, Gaussian smearing of 0.15 eV extrapolated to zero, and a dipole correction. Spin is collinear, with a free moment. Each site and saddle is converged to 0.03 eV/Å on DFT's own forces, and each saddle's DFT curvature along its path is negative or nearly zero, unless a doubt says otherwise. Forces had an SCF tolerance of 1e-6 eV an atom, which is looser than the default. Each energy had the default, and the program's search for lower electronic states.", "PBEsol": "Converged in the same way at its own lattice constant (+0.1%), with a cutoff of 420 eV. Its points began at r²SCAN+rVV10's, and it had no search of its own for other sites or paths.", "RPBE": "Converged in the same way at its own lattice constant (+3.2%), with a cutoff of 420 eV. Its points began at r²SCAN+rVV10's, and it had no search of its own for other sites or paths.", "search": "The learned potential PET-MAD-S v1.6.0 and then PET-OMAD-S v1.0.0, corrected to this case's 6 r²SCAN+rVV10 points, proposed the structures. From 18 unlike places it found 1 site and traced 0 paths between sites. Exchange with the surface's atoms isn't covered. Every energy here is DFT's, but which sites a saddle joins, and the stability of each point in other directions, rest on that corrected potential.", "left_out": "The energies have no zero-point or thermal part, and no spin–orbit coupling. The cell is neutral, and the surface has no defects but those named."}, "known_errors": ["Against 5 measured barriers along steps, r²SCAN+rVV10's median error is 35% (0.27 eV), and against 10 measured Ehrlich–Schwoebel barriers it is 0.15 eV (120% of their mean size), with 0.68 eV the worst. PBEsol's are 39% and 136%, and RPBE's 30% and 98%. Always guessing the median measured value would err by 18% and 0.05 eV (44%), so both miss our marks. It was noticed afterwards that one measured descent probably counts from a trap at the step's brink. Counted so, r²SCAN+rVV10's median error falls to 0.10 eV (85%), which still misses. Real steps have kinks, at which descent can be easier. On flat faces, mostly of metals, r²SCAN+rVV10's barriers have a median error of 26% against 87 measurements, which misses our mark of 20%.", "Against 26 measured adsorption energies of metal atoms, nearly all on metals, r²SCAN+rVV10's median error is 26% (0.53 eV; always guessing the measured median gives 15%), and it binds too strongly in 21. That misses our mark of 10%.", "A harder search from other starts, begun on another potential, was made for 7 random cases of this sort (1 slower one had not ended, and may do worse). It changed none of 27 barriers by over 0.03 eV, and 1 more had a value in only one of the searches. Rearranged structures are only met by chance, and it met one over 0.1 eV below the usual search's lowest in none of those cases.", "In 4 random cases at steps, one more layer with a finer k-mesh and more vacuum changed barriers by a mean of 0.02 eV (4% of their mean size) and at most 0.05 eV, and adsorption energies by a mean of 0.01 eV (1% or less of their mean size) and at most 0.01 eV. It changed one case's Ehrlich–Schwoebel barriers by more, from +0.09 to -0.06 eV by a hop, and from -0.07 to -0.16 by exchange. Wider terraces weren't tried. "], "meanings": "An adsorption energy is from the clean slab and the free atom, and is negative where the atom binds. The terrace's hop runs along the step, between the first and second rows behind the edge's own. A barrier for descending counts from the lowest site at the brink, or from the terrace's if the brink has none. An Ehrlich–Schwoebel barrier is the descent's saddle less that of the terrace's hop. In an exchange the adatom takes the place of an atom of the edge, and pushes it out to the step's foot. Exchange on the terrace and along the foot isn't covered, though on some (100) faces it is the terrace's easier move.", "doubts": ["Some of these results are doubtful; see the notes after them."], "energies_eV": {"adsorption energy in the rearranged structure": {"r²SCAN+rVV10": -3.574, "PBEsol": -4.368, "RPBE": -3.658}}, "not_found": ["r²SCAN+rVV10 has no barrier for hopping on the terrace, as its search found no stable site or no path for that.", "r²SCAN+rVV10 has no barrier for hopping along the step's foot, as its search found no stable site or no path for that.", "r²SCAN+rVV10 has no barrier for descending by a hop, as its search found no stable site or no path for that."], "agreement_between_methods": ["They agree on the sign of each energy that more than one of them gives."], "sites_and_saddles_in_r²SCAN+rVV10": {"rearranged structure": {"nearest_neighbours_A": "1 Zn at 2.54, 1 Zn at 2.60, 2 Zn at 2.71, 2 Zn at 2.78, 2 Zn at 2.85", "distance_beyond_the_edge's_row_A": 0.83, "height_over_the_edge's_row_A": 0.04, "most_displaced_atom_of_the_slab": "Zn, by 1.84 Å, with its neighbours 2 Zn at 2.57, 2 Zn at 2.58, 2 Zn at 2.59, 1 Zn at 2.81 Å", "adatom's_Bader_charge_e": 1.17, "adatom's_Hirshfeld_moment_muB": 1.16, "cell's_moment_muB": 1.45, "change_in_the_work_function_eV": -0.04, "atoms_around_the_adatom_A": "Ti 0.00 0.00 0.00; Zn 0.00 -2.54 0.00; Zn 0.00 1.45 -2.16; Zn 2.61 0.44 -0.58; Zn -2.61 0.44 -0.59; Zn -1.28 2.46 0.08; Zn 1.28 2.46 0.08; Zn 1.28 -0.81 -2.42; Zn -1.28 -0.81 -2.42; Zn -2.50 -2.07 -0.26; Zn 2.50 -2.07 -0.26"}}, "clean_surface": {"work_function_eV": {"r²SCAN+rVV10": 4.3, "PBEsol": 4.27, "RPBE": 3.96}}, "free_atom": {"moment_muB": {"r²SCAN+rVV10": 4.0, "PBEsol": 4.0, "RPBE": 3.7}, "note": "Each is that method's lowest state, while the real atom has 2 unpaired electrons (by ASE's table)."}, "notes_on_the_results": {"doubts": ["At the rearranged structure an atom far from the adatom has moved by 1.5 Å, so its energy probably depends on the cell's size."]}, "run_times": ["r²SCAN+rVV10 relaxation of a bulk metal in the DFT code (2 atoms): 10 s on 8 vCPUs (AMD EPYC).", "r²SCAN+rVV10 relaxation of a clean slab (108 atoms): 30 s on one H100.", "search for sites and paths on the learned potential PET-MAD-S v1.6.0 (109 atoms): 379 s on 8 vCPUs (AMD EPYC).", "r²SCAN+rVV10 single points that steer the search in the DFT code, 3 runs (109 atoms): 14 to 24 s each on one H100.", "search for sites and paths on the learned potential PET-OMAD-S v1.0.0, corrected to the DFT points so far, 3 runs (109 atoms): 33 to 156 s each on 8 vCPUs (AMD EPYC, Intel Xeon).", "r²SCAN+rVV10 points that settle a minimum, and its search for lower states, in the DFT code (109 atoms): 42 s on one H100.", "r²SCAN+rVV10 single point of a clean slab, with the search for lower states, in the DFT code (108 atoms): 27 s on one H100.", "r²SCAN+rVV10 states of a free atom in the DFT code (1 atoms): 146 s on 8 vCPUs (AMD EPYC).", "PBEsol relaxation of a bulk metal in the DFT code (2 atoms): 8 s on 8 vCPUs (AMD EPYC).", "PBEsol relaxation of a clean slab, 2 runs (108 atoms): 9 to 20 s each on one H100.", "PBEsol single point of a clean slab, with the search for lower states, in the DFT code (108 atoms): 20 s on one H100.", "PBEsol states of a free atom in the DFT code (1 atoms): 24 s on 8 vCPUs (AMD EPYC).", "PBEsol points that settle a minimum, and its search for lower states, in the DFT code (109 atoms): 39 s on one H100.", "RPBE relaxation of a bulk metal in the DFT code (2 atoms): 8 s on 8 vCPUs (AMD EPYC).", "RPBE relaxation of a clean slab, 2 runs (108 atoms): 11 to 21 s each on one H100.", "RPBE single point of a clean slab, with the search for lower states, in the DFT code (108 atoms): 20 s on one H100.", "RPBE states of a free atom in the DFT code (1 atoms): 65 s on 8 vCPUs (AMD EPYC).", "RPBE points that settle a minimum, and its search for lower states, in the DFT code (109 atoms): 55 s on one H100."]}